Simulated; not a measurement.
{"formula": "La6RuTe5", "space_group": "C2/m", "property": "magnetic moments under pressure", "method": {"name": "r²SCAN+rVV10, from cells of slightly less and more volume with the shape and atoms relaxed, at 0 K", "program": "dft", "known_error": "In our tests of r²SCAN on three strongly magnetic metals, the net moment's fall with pressure was within 12% of the measured one in two of them, but three times too small in YFe₂, and in 29 crystals whose d ln m/d ln V was 1 or more, another meta-GGA found no magnetic order in half, and typically differed by a factor of two in the rest."}, "notes": ["The values leave out spin–orbit coupling."], "caution": "The crystal's structure or ground state is in some doubt; see the notes after the results.", "values": {"log_moment_slope_with_log_volume": 2.29, "hydrostatic_bulk_modulus_GPa": 50.1}, "structure": {"cell": {"a": 7.93, "b": 13.63, "c": 7.855, "beta": 109.49}, "sites": [["La", "4i", 0.2184, 0, 0.7666], ["La", "8j", 0.2228, 0.1486, 0.2253], ["Ru", "2a", 0, 0, 0], ["Te", "2d", 0, 0.5, 0.5], ["Te", "4g", 0, 0.3351, 0], ["Te", "4h", 0, 0.18, 0.5]], "relaxed_in": "r²SCAN+rVV10", "starting_structure": "a guess, made by putting other elements into another crystal's structure, and relaxing or resizing it with learned potentials"}, "ground_state": {"method": "r²SCAN+rVV10", "program": "dft", "energy_above_hull_meV_per_atom": 0, "magnetic_order": "antiferromagnetic", "kind_of_order_is_decided_in_this_method": false}, "notes_on_the_results": {"notes": ["With 2% less and more volume (steps of 0.02 in ln V), and the shape and atoms relaxed, in the same magnetic order, the pressure changes by +1.04 and −0.96 GPa, which is a bulk modulus of 50.1 GPa. Each 1% of volume changes a by 0.31%, b by 0.35% and c by 0.34%, and the angles too.", "The integral of the spin density's size, which is 0.24 μB per atom, changes by −5.15% when squeezed and by +4.02% when stretched, so d ln m/d ln V is 2.29.", "The remaining notes are on the crystal's structure and ground state.", "The magnetic order is undecided, since the lowest states are too close to rank with confidence. DFT often gives a metal weak moments that the real one lacks, so this one's may not be real."]}, "run_times": {"this_property": ["r²SCAN+rVV10 relaxation in a fixed cell, 7 runs (24 atoms, 126 k-points, spin-polarised): from 2.0 min (2 steps) to 4.5 min (3 steps) on 16 vCPUs (Intel Xeon), summing to 22 min."]}}